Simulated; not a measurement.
{"film": "amorphous In–Ga–Zn oxide (In:Ga:Zn = 2:1:1)", "defect": "one F in place of an O", "series": "F atoms in place of O in amorphous In–Ga–Zn oxide (In:Ga:Zn = 2:1:1), from site to site", "method": "Plane-wave PAW DFT in our DFT code, at the one k-point (¼, ¼, ¼) and at the film's own fixed lattice. r²SCAN found the structures, with the middle of a smooth cutoff at 330 eV in the searches and then at 540 eV. HSE06, DD-PBE0 and HISS are single points at those structures, at 510 eV. DD-PBE0 has 1/ε∞ = 0.267 of exact exchange, by the film's calculated ε∞, and HISS is a double range-separated hybrid. An even number of electrons was relaxed without spin, and then tested for a lower magnetic state in r²SCAN, but not in the hybrids. \"HSE06, relaxed\" is no single point, but has each structure converged again in HSE06. At each charge DFT relaxed starting structures about the site. Where a first round of those gave a form of the wanted sort, with an even number of electrons, a learned potential proposed more. The lowest form of that sort was taken, which needn't be the lowest in the cell. Where hops were searched, it then settled, step by step, into any lower minimum that it reaches with its charge kept, either over less than 0.2 eV or, if that minimum is no hop away, by a way no higher than its lowest hop. The film wasn't annealed about it. At +1 it's the ion F⁻ at the chosen O's site, or within 2.5 Å of it. At −1, r²SCAN searched for a form that traps two further electrons on metals, of which one lies within 4.2 Å of that site or of the ion. Where there is none, or the level (+1/−1) lies over the conduction edge, it's a shallow donor as far as this search shows, and any such trap is at most metastable. Its starts had the ion at or beside its site, so that form and level are for an ion that has had no time to diffuse away. Parting into a neutral vacancy and a distant ion is often lower, and is estimated apart, where both were calculated. That adds the vacancy's formation energy to that of the added ion that is its cell's lowest in r²SCAN, with no interaction or barrier. Charge 0 wasn't searched, since all three traps of one electron that we tested gave it to the band in a larger cell. A formation energy has the Fermi level at the same method's conduction edge, counts F from ½F₂ and O from ½O₂ at rest, and has Kumagai and Oba's correction for a charge's images. A level (q/q′) is the Fermi level at which those charges' lowest forms tie. Unless they say otherwise, levels are counted from the same method's conduction edge in the perfect cell, with its atoms at rest, so a positive one is in the band. The valence edge is that cell's highest filled level, and a level under it means that the holes would rather be in the band. Two charges' forms may lie at different places, and what is calculated from both then includes the energy of that move. The edges are from a 2×2×2 mesh through Γ. Electrons that spread over more than a quarter of the atoms are the band's, and give no value. Atoms' charges and spins, lengths and harmonic wavenumbers are r²SCAN's, the last with all but the defect's own atoms held. A free energy adds the ideal gases, those atoms' modes and an O₂'s spin states, less the chosen O's three modes for each O of the film that those atoms include or replace, and no other change in the film's vibrations or edges. To see whether the glass itself had relaxed, each of r²SCAN's forms was undone and relaxed, which can miss a gain. A form one hop away wasn't, and may include one. It's the end of a hop that was recorded, and others may end lower. In, Ga and Zn count as bonded to O, F or N within 2.65, 2.35 and 2.5 Å, and to Cl within 0.35 more. Two anions are bonded within 2.1 Å, or 2.3 with Cl. A metal's count of O leaves out an added O₂. Its bond to O is broken or made if it passes that length by 0.15 Å on both sides. Coordinates are in Å from the middle of the defect's anions, or from the O that has most of a lone hole, as are a form's distances to the chosen site and to other forms. The film's change leaves out any atom that is added or taken out, with its bonds.", "film's_making": "The film is modelled by 8 cubic, periodic and stoichiometric cells of 171 atoms, with no surface and no hydrogen of their own. A learned potential cooled each from a melt, at 10 K/ps from 1,900 to 700 K, at no pressure. r²SCAN relaxed the cells to zero pressure, though a cube keeps a shear stress of about 1 GPa, and aged them: it put a vacancy (neutral, and +2) or a proton at each O, or a hydride beside each metal atom, relaxed, undid that and relaxed again, and kept any form that was over 0.04 eV lower with no O–O or metal–metal bond. A wider search can still find lower ones. A sputtered or ALD film isn't made so, and its structure may differ.", "known_errors": "At 30 sites of ten such defects in three compositions, r²SCAN's search was repeated with up to twice the starts and other random shakes. Of their 55 forms, 51 kept their energy within 0.05 eV. The other four differed by 0.3 to 0.5 eV (20 to 35% of r²SCAN's mean gap), two each way, so a search can miss a lower form. The two that fell were among the five traps beside F or Cl, so the level (+1/−1) may well be too high, there by 0.15 eV. In cells four times as large, relaxed again in r²SCAN at the lower cutoff and with no new search, 55 formation energies moved by 0.13 eV, and 39 levels by 0.12 (root mean squares; both about 9% of that gap). Those of charged added O, of two holes and of two trapped electrons moved by up to 0.5. At the same structures, 16 r²SCAN levels differed in VASP by 0.04 eV, and 47 formation energies by 0.08 (root mean squares; 3 and 6% of that gap). From each method's conduction edge, 27 two-electron levels of added O, and of N, F or Cl in an O's place, lay on average 0.60 eV higher in r²SCAN than in the RPA with G₀W₀'s edge, and 0.42 higher in HSE06 (20 and 14% of G₀W₀'s gap). DD-PBE0's and HISS's differed from the RPA's by 2 and 4% of it (root mean squares).", "lab_check": "No energy or level of this defect in an amorphous film was compared with a measurement, so those and their trends with composition are unchecked. In crystals, the enthalpies of making ZnF₂ and GaF₃ from their metals' oxides and F₂, with O₂ given off, were compared with measured ones, at 298 K and with r²SCAN's harmonic modes. HSE06's were 2.5% off (0.05 eV for each F; a root mean square), within our bar of 0.2 eV, r²SCAN's and DD-PBE0's 3%, and HISS's 6%. In crystalline In₂O₃ and ZnO, r²SCAN's search found no form that traps further electrons. That agrees with measured films of In₂O₃ and (Mg,Zn)O, in which F is a shallow donor, though most of their F gives no carrier. HSE06's gap of amorphous InGaZnO₄ is 21% under measured ones, and DD-PBE0's and HISS's are 8 to 9% over.", "cell": {"atoms": "In36 Ga18 Zn18 O99", "side_Å": 12.94, "film's_density_g/cm³": 6.1}, "site": "cell 8, site 152 (In3Zn), an O that was chosen at random, apart from its cell's others", "that_O_in_the_perfect_film": {"its_metals_(and_how_many_O_each_has)": "Zn at 1.98 Å (5 O), In at 2.07 Å (6 O), In at 2.15 Å (7 O), In at 2.28 Å (6 O)", "Bader_charge_e": -1.29, "electron's_potential_energy_over_the_mean_at_O_eV": 0.33, "atoms_within_3.5_Å_of_it_xyz": "O 0.00 0.00 0.00; Zn -1.61 0.91 -0.73; In 1.55 -1.35 -0.22; In 0.13 1.03 1.88; In 1.21 1.76 -0.82; O -0.61 2.44 0.28; O 2.27 -0.46 1.62; O -0.23 1.74 -2.32; O 2.68 0.28 -1.17; O 0.29 -2.65 -1.52; O -1.99 -0.46 -2.29; O -1.94 -2.41 0.10; O -1.92 0.39 2.46; O 2.04 2.07 1.24; Ga -1.51 -2.17 -1.76; O 1.08 -2.95 1.14; Ga -0.74 -3.13 1.30"}, "cell's_gap_eV": {"r²SCAN": 1.18, "HSE06": 2.25, "DD-PBE0": 3.1, "HISS": 3.16, "HSE06, relaxed": 2.33}, "calculated_static_permittivity_in_the_correction": 13.8, "charges": [{"charge": "+1", "starting_structures": "26", "it_is": "a fluoride ion", "its_anions": [{"atom": "F", "its_metals_(and_how_many_O_each_has)": "Zn at 2.12 Å (4 O), In at 2.14 Å (5 O), In at 2.31 Å (6 O)", "Bader_charge_e": -0.81}], "from_the_chosen_site_Å": 0.31, "film's_change": {"furthest_move": "O by 0.21 Å"}, "atoms_within_3.5_Å_xyz": "F 0.00 0.00 0.00; Zn -1.46 1.23 -0.90; In 1.76 -1.18 -0.28; In 0.39 1.26 1.89; O -0.35 2.49 0.24; In 1.47 2.08 -0.89; O 2.28 -0.15 1.55; O -1.75 -2.21 0.04; O 0.50 -2.36 -1.59; O -1.78 -0.22 -2.34; Ga -1.32 -1.94 -1.82; O -1.69 0.61 2.39; O 2.74 0.46 -1.20; O -0.01 1.93 -2.34; O 1.27 -2.74 1.08; Ga -0.56 -2.93 1.25; O 2.24 2.34 1.17", "its_own_atoms'_wavenumbers_cm⁻¹": [416, 276, 182], "formation_energy_eV": {"r²SCAN": -1.49, "HSE06": -1.26, "DD-PBE0": -0.9, "HISS": -0.89, "HSE06, relaxed": -1.22}, "of_which_the_images'_correction_in_r²SCAN_eV": 0.11, "to_add_for_a_free_energy_eV": {"against": "1 bar of F₂ and 0.2 bar of O₂", "100 °C": -0.07, "250 °C": -0.09, "400 °C": -0.12}}, {"charge": "−1", "starting_structures": "50, of which 40 shared their charge with a band, or had no bond to hold it", "it_is": "a fluoride ion, with two electrons trapped near it", "its_anions": [{"atom": "F", "its_metals_(and_how_many_O_each_has)": "In at 2.22 Å (6 O), In at 2.25 Å (4 O), Zn at 2.25 Å (4 O)", "Bader_charge_e": -0.81}], "trapped_electrons": {"of_the_highest_filled_level": "In with 4 O has 19% (and gains 0.57 e), In with 5 O has 16% (and gains 0.50 e)", "closest_of_those_metals": "In–In at 2.83 Å, against 3.18 in the perfect film"}, "from_the_chosen_site_Å": 0.97, "film's_change": {"furthest_move": "O by 1.30 Å", "move_over_0.5_Å": "1 O", "bonds_broken": "1 In–O and 1 Zn–O", "bonds_made": "1 Ga–O and 1 Zn–O"}, "atoms_within_3.5_Å_xyz": "F 0.00 0.00 0.00; In 0.79 1.60 1.33; In 1.95 -0.68 -0.88; Zn -1.05 1.45 -1.36; O -1.50 -2.06 -0.53; O -1.38 1.01 2.00; Ga -0.20 -2.58 0.68; O 0.02 2.72 -0.30; O 1.62 -2.34 0.48; O 2.77 0.16 1.02; O 0.74 -2.14 -2.11; Ga -1.08 -1.69 -2.36; O -1.42 0.08 -2.84; O -0.11 -1.99 2.52; In 1.97 2.05 -1.61; Zn -1.60 -0.74 2.76; O 1.11 0.58 3.15", "its_own_atoms'_wavenumbers_cm⁻¹": [329, 308, 166], "trapped_electrons'_Kohn–Sham_level_from_the_conduction_edge_eV": {"r²SCAN": -0.16, "HSE06": -0.69, "DD-PBE0": -1.46, "HISS": -1.18, "HSE06, relaxed": -0.83}, "formation_energy_eV": {"r²SCAN": -0.13, "HSE06": -0.24, "DD-PBE0": -0.59, "HISS": -0.39, "HSE06, relaxed": -0.28}, "of_which_the_images'_correction_in_r²SCAN_eV": 0.05, "to_add_for_a_free_energy_eV": {"against": "1 bar of F₂ and 0.2 bar of O₂", "100 °C": -0.07}}], "between_the_charges'_forms_in_r²SCAN_Å": {"+1 and −1": 0.7}, "levels_from_the_conduction_edge_eV": {"(+1/−1)": {"r²SCAN": 0.68, "HSE06": 0.51, "DD-PBE0": 0.16, "HISS": 0.25, "HSE06, relaxed": 0.47}}, "stablest_of_these_charges_at_the_conduction_edge,_before_any_hop": {"r²SCAN": "+1", "HSE06": "+1", "DD-PBE0": "+1", "HISS": "+1", "HSE06, relaxed": "+1"}, "those_methods_agree_on_it": true, "formation_energy_of_this_site's_bare_vacancy,_before_any_settling_elsewhere,_by_charge_eV": {"+2": {"r²SCAN": 2.87, "HSE06": 3.06, "DD-PBE0": 3.84, "HISS": 4.19, "HSE06, relaxed": 3.13}, "0": {"r²SCAN": 2.9, "HSE06": 2.72, "DD-PBE0": 2.78, "HISS": 3.28, "HSE06, relaxed": 2.73}}, "energy_of_filling_it_from_½F₂,_with_electrons_at_the_conduction_edge_eV": {"from charge 0 to +1": {"r²SCAN": -4.39, "HSE06": -3.99, "DD-PBE0": -3.69, "HISS": -4.16, "HSE06, relaxed": -3.95}, "from charge +2 to +1": {"r²SCAN": -4.36, "HSE06": -4.32, "DD-PBE0": -4.74, "HISS": -5.07, "HSE06, relaxed": -4.35}}, "if_it_parts_into_that_vacancy_and_a_distant_ion": {"added_ions_compared_in_this_cell": 2, "formation_energy_of_the_lowest_at_−1_eV": {"r²SCAN": -3.01, "HSE06": -2.99, "DD-PBE0": -3.39, "HISS": -3.62, "HSE06, relaxed": -3.02}, "its_sum_with_the_neutral_vacancy's_eV": {"r²SCAN": -0.11, "HSE06": -0.27, "DD-PBE0": -0.6, "HISS": -0.34, "HSE06, relaxed": -0.29}, "that_sum_over_the_searched_form_at_−1_eV": {"r²SCAN": 0.02, "HSE06": -0.02, "DD-PBE0": -0.02, "HISS": 0.04, "HSE06, relaxed": -0.01}, "level_(+1/−1)_with_that_sum,_from_the_conduction_edge_eV": {"r²SCAN": 0.69, "HSE06": 0.5, "DD-PBE0": 0.15, "HISS": 0.27, "HSE06, relaxed": 0.47}}, "notes": ["At charge −1, in r²SCAN, the highest filled level lies over the conduction edge or within 0.3 eV of it, so in a larger cell the band may take its electrons.", "In r²SCAN, HSE06, DD-PBE0, HISS and relaxed HSE06 it's a shallow donor here, unless the ion can leave its site behind, and this form at −1 is at most metastable."], "note_on_the_runs": "A run of rough relaxations has up to four, with the time of all and the steps of the longest.", "run_times": ["rough r²SCAN relaxations of a search, in our DFT code, 25 runs (171 atoms): 95 to 1,910 s each on 4 vCPUs (AMD EPYC, Intel Xeon).", "relaxations with a learned potential, and not DFT (171 atoms): 6 s on one shared H100.", "r²SCAN relaxation and single point, in our DFT code, 4 runs (171 atoms): 193 to 546 s each on 8 vCPUs (AMD EPYC, Intel Xeon).", "single points in HSE06, DD-PBE0, HISS, with the search for lower states, in our DFT code, 2 runs (171 atoms): 42 to 48 s each on one H100.", "HSE06 relaxation and single point, in our DFT code, 2 runs (171 atoms): 29 to 35 s each on one H100.", "r²SCAN force constants by finite differences, in our DFT code, 3 runs (171 atoms): 280 to 431 s each on 8 vCPUs (AMD EPYC, Intel Xeon).", "the molecule F₂ in each method, with its modes, in our DFT code (2 atoms): 270 s on 8 vCPUs (AMD EPYC).", "the molecule O₂ in each method, in our DFT code (2 atoms): 291 s on 8 vCPUs (AMD EPYC).", "rough r²SCAN relaxations of a search, in our DFT code (171 atoms): 51 s on 8 vCPUs (AMD EPYC).", "single points in HSE06, DD-PBE0, HISS, with the search for lower states, in our DFT code (171 atoms): 50 s on one H200.", "HSE06 relaxation and single point, in our DFT code (171 atoms): 29 s on one H200.", "single points in r²SCAN, HSE06, DD-PBE0, HISS, with the search for lower states, in our DFT code (171 atoms): 142 s on one H100.", "single points in HSE06, with the search for lower states, in our DFT code (171 atoms): 44 s on one H200."]}